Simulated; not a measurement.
{"formula": "Ca5Ge3O11", "space_group": "P-1", "property": "point defect", "of": {"defect": "N on O's site", "site": ["O", "2i", 0.3658, 0.3414, 0.4237]}, "method": {"name": "r²SCAN supercell at one k-point, searched from several starting structures in PBEsol, corrected for its size, and set against HSE06's band edges", "program": "VASP 6.6.1, with our DFT code for the band edges and the permittivity, and pydefect 0.10.1 for the correction", "known_error": "Twenty-four acceptors' levels were 0.26 eV from measured ones on average, and mostly too deep; formation energies were 0.5 eV off for Schottky and Frenkel pairs, nearly all in halides, and a like calculation of neutral oxygen vacancies was 0.8 eV off."}, "notes": ["Charges from +1 to −1 were calculated, in a supercell of 114 atoms whose images lie 10.9 Å apart. There, at one mean-value k-point, away from Γ, VASP relaxed twelve defect structures with PBEsol, and then, with r²SCAN, the best at each charge that the defect held. A relaxation stops, often at its first step in the second functional, once it is predicted to gain under 4 meV more in the first or 8 meV in the second, and that gain is counted. One that runs out of steps may have up to 50 meV left. The size correction (after Kumagai and Oba) uses a static permittivity of 8.8 to 12.8 by axis. Of three sites it is on the one that is lowest at a charge of −1, by 0.99 and 1.49 eV in PBEsol. Its other charges were started only there, and on another site its levels may differ. Of the eleven sites that O has, only three were calculated.", "The remaining notes are on the crystal's structure and ground state.", "The gap in r²SCAN is typically 20 to 30% too narrow, by our tests."], "caution": "Some of these results are doubtful; see the notes after them.", "structure": {"cell": {"a": 6.96, "b": 6.981, "c": 11.019, "alpha": 85.45, "beta": 84.47, "gamma": 77.53}, "sites": [["Ca", "2i", 0.0032, 0.0325, 0.2431], ["Ca", "2i", 0.0747, 0.4506, 0.7536], ["Ca", "2i", 0.2887, 0.7009, 0.0044], ["Ca", "2i", 0.318, 0.6743, 0.4931], ["Ca", "2i", 0.4596, 0.0947, 0.7681], ["Ge", "2i", 0.1939, 0.1828, 0.4636], ["Ge", "2i", 0.2059, 0.2142, 0.0159], ["Ge", "2i", 0.4542, 0.4263, 0.2675], ["O", "2i", 0.0107, 0.6859, 0.8946], ["O", "2i", 0.0251, 0.7118, 0.6051], ["O", "2i", 0.1319, 0.1533, 0.8766], ["O", "2i", 0.1645, 0.1579, 0.621], ["O", "2i", 0.248, 0.5779, 0.2117], ["O", "2i", 0.2834, 0.9664, 0.3873], ["O", "2i", 0.2924, 0.9941, 0.1025], ["O", "2i", 0.3658, 0.3414, 0.4237], ["O", "2i", 0.3742, 0.3612, 0.9633], ["O", "2i", 0.3991, 0.7788, 0.7956], ["O", "2i", 0.4085, 0.4274, 0.6696]], "relaxed_in": "r²SCAN", "starting_structure": "a measured one from the Crystallography Open Database"}, "values": {"host_band_gap_eV": 5.19, "stable_charges": [1, 0, -1], "transition_levels": [{"charges": "+1/0", "above_valence_band_eV": 0.01, "below_conduction_band_eV": 5.18}, {"charges": "0/-1", "above_valence_band_eV": 1.6, "below_conduction_band_eV": 3.59}], "formation_energy_with_fermi_level_at_valence_band_top_eV": {"+1": 3.09, "0": 3.1, "-1": 4.7}, "formation_energy_with_fermi_level_in_mid_gap_eV": 2.11, "growth_for_these_energies": {"favours_the_defect": "most", "chemical_potentials_from_elements_at_0_K_eV": {"N": -1.03, "O": -2.87}, "in_equilibrium_with": ["the phases into which the crystal would decompose, in its place", "elemental Ge", "N₂ gas at 1000 K and 1 bar", "solid CaGeO₃ from the Materials Project", "solid Ca₂GeO₄ from the Materials Project"]}, "unpaired_electrons": {"+1": 0, "0": 1, "-1": 0}, "capture_of_a_carrier": {"charge_before": 0, "captures": "electron", "zero_phonon_line_eV": 3.59, "relaxation_energy_eV": 1.36, "mean_phonon_energy_meV": 58, "huang_rhys_factor": 23.4, "classical_barrier_to_nonradiative_capture_eV": 0.92, "emission_peak_if_radiative_eV": 2.24, "emission_width_at_300_K_eV": 0.73}}, "ground_state": {"method": "r²SCAN", "program": "our DFT code", "energy_above_hull_meV_per_atom": 10, "magnetic_order": "none"}, "notes_on_the_results": {"notes": ["Aligned by the mean electrostatic potential, HSE06's valence-band top lies 0.76 eV below r²SCAN's, and its conduction-band bottom 0.31 eV above r²SCAN's, whose gap is 4.11 eV with the supercell's settings. Unless it is said below, a deep level stays put while those edges move, so its depth changes by that edge's shift.", "At a charge of −1, it has 2 Ge at 1.78 to 1.82 Å and 2 Ca at 2.37 Å, where O had 2 Ge at 1.80 to 1.87 Å and 2 Ca at 2.45 Å. At a charge of 0, with one unpaired electron and 70% of the atoms' spin on one N, it has 2 Ge at 1.85 to 1.90 Å and 2 Ca at 2.45 to 2.73 Å, where O had 2 Ge at 1.80 to 1.87 Å and 2 Ca at 2.45 Å, and lies 0.3 Å off the site. At a charge of +1, it has 1 O at 1.59 Å, 2 Ge at 1.88 Å and 1 Ca at 2.60 Å, where O had 2 Ge at 1.80 to 1.87 Å and 2 Ca at 2.45 Å (of which 1 Ca is now 3.35 Å away), and lies 0.6 Å off the site, and one O atom has moved 1.3 Å towards the defect's site.", "These energies put the crystal 10 meV per atom above its competing phases of other formulas, which is within the functional's error, so it is taken as level with them, which narrows the chemical potentials' range or fixes them.", "At a charge of 0 the defect can capture an electron from the conduction-band bottom, which frees 3.59 eV. The atoms then move, by 2.6 amu^½ Å in mass-weighted distance, and give 1.36 eV to phonons, so the emission peaks at 2.24 eV. Of that relaxation, 0.38 eV is the correction for the cell's size, mostly for the ions' polarisation beyond it. The motion and its forces are only those within the cell. By the forces that set off that motion, the phonons' mean energy is 58 meV, and so the Huang–Rhys factor is 23. That makes the band 0.66 eV wide at half its height in the cold, and 0.73 eV at 300 K. The two states' parabolas cross 0.92 eV up, which is the classical barrier to capture without light. Any error in HSE06's gap passes into these energies. Stiff modes rule the phonons' mean energy, so the Huang–Rhys factor is a lower bound. The electron is taken from its band's edge, though by this method it first traps itself in this crystal, by 0.88 eV, which would lower the zero-phonon line by as much. In our tests in GaN, this method's emission peaks were 0.15 to 0.9 eV too low.", "N₂ and O₂ are taken as no richer than at 1000 K and 1 bar, and all else is at 0 K. With the Fermi level less than 0.49 eV below the conduction-band bottom its energy is below zero, so it would form until it had pushed the Fermi level back.", "The level (+1/0) lies inside r²SCAN's own valence band, and would leave the gap if it moved with that edge to HSE06's. The level (+1/0) lies so near the valence-band top that the charge +1 may not be stable. By this method, the last hole at a charge of +1 is bound hardly more deeply, if at all, than one that traps itself in the perfect crystal, which gains 1.06 eV with its self-interaction avoided. So it may belong or pass to the host, and that charge may not be stable. Only the nearest neighbours are listed, so longer bonds may be left out. HSE06 often makes so wide a gap too narrow, by a few tenths of an eV or, in the widest, by over 2 eV, so levels may lie further from one edge or both than is given, and one just inside the true gap may be missed. The edges' error also passes into the formation energies of charged states, and of those with a shallow or localised carrier."]}, "run_times": {"this_property": ["Our DFT code, r²SCAN single point (38 atoms, 18 k-points): 9 s on 16 vCPUs (AMD EPYC).", "Our DFT code, HSE06 single point with band energies (38 atoms, 12 k-points, bands at 2 k-points): 4.3 min on 16 vCPUs (AMD EPYC).", "Our DFT code, r²SCAN single point with band energies (38 atoms, 48 k-points, bands at 4 k-points): 20 s on 16 vCPUs (AMD EPYC).", "Our DFT code, r²SCAN DFPT Γ-point phonons, permittivity and Born charges with their ground state (38 atoms, 18 k-points, further k-points of its own for the field's response): 2.5 min on 16 vCPUs (AMD EPYC).", "pydefect, finite-size charge corrections, 13 runs: 2 to 4 s each on 4 vCPUs, summing to 40 s.", "Its runs, timed or not, include those on the perfect crystal, and any on an element, but not those behind its hull of competing phases."]}}